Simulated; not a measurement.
{"formula": "Ba6Mn5O16", "space_group": "Cmce", "property": "altermagnetism and spin splitting", "method": {"name": "r²SCAN+U (U = 1.7 eV on Mn)", "program": "dft", "known_error": "Its classing of a given order agreed with a second analysis for all 137 antiferromagnets in our tests, so it is as sure as the calculated order and structure."}, "notes": ["The remaining notes are on the crystal's structure and ground state.", "In our tests on oxides, the gap in r²SCAN with a U missed measured ones by 0.5 eV on average, and was about as often too wide as too narrow.", "r²SCAN+U can choose the wrong magnetic order, or give one to a crystal that really has none."], "caution": "Some of these results are doubtful; see the notes after them.", "structure": {"cell": {"a": 5.716, "b": 13.167, "c": 20.071}, "sites": [["Ba", "8f", 0, 0.0838, 0.322], ["Ba", "8f", 0, 0.1239, 0.8363], ["Ba", "8f", 0, 0.1452, 0.5222], ["Mn", "4a", 0, 0, 0], ["Mn", "8f", 0, 0.121, 0.0928], ["Mn", "8f", 0, 0.2543, 0.6885], ["O", "8e", 0.25, 0.2399, 0.25], ["O", "8f", 0, 0.0891, 0.1841], ["O", "8f", 0, 0.1169, 0.684], ["O", "8f", 0, 0.1451, 0.9984], ["O", "16g", 0.2164, 0.2241, 0.1151], ["O", "16g", 0.2232, 0.0183, 0.069]], "relaxed_in": "r²SCAN+U (U = 1.7 eV on Mn)", "starting_structure": "a measured one from the Crystallography Open Database"}, "values": {"is_altermagnet": false, "largest_spin_moment_within_a_sphere_μB": 2.54, "best_other_order_less_best_altermagnet_meV_per_magnetic_atom": -0.3}, "ground_state": {"method": "r²SCAN+U", "program": "dft", "energy_above_hull_meV_per_atom": 0, "magnetic_order": "antiferromagnetic"}, "notes_on_the_results": {"notes": ["In the calculated order, spins are opposed in all of the Mn1–Mn2 pairs at 2.45 Å and in all of the Mn2–Mn3 pairs at 2.53 Å. An element's sites are numbered as they come in the structure. The real crystal's pattern can be another.", "It isn't an altermagnet, since a translation takes one spin's atoms to the other's, which makes the two spins' bands the same at every k-point. Of the orders that were searched, the best altermagnet lies within 0.5 meV per Mn of it, which is too close to rank. That compares the best order of each sort on the structure and k-points of the search's rougher runs, and so leaves out what each gains by relaxing. The two oppose about the same shares of the near pairs of spins, so a list of orders by those shares may show them as one.", "The remaining notes are on the crystal's structure and ground state.", "In rougher runs, whose k-points may differ, another magnetic order has nearly the lowest one's energy, and a gap in r²SCAN+U that is about 0.3 eV narrower."]}}